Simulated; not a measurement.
{"property": "core-level binding energies and their shifts (XPS)", "surface": "bare Cu(111)", "species": "I (iodine atom), adsorbed whole. It is bonded to 3 Cu of the surface, in a hollow with an atom of the next layer beneath it.", "structure_from": "r²SCAN+rVV10 in our DFT code relaxed it, after a search with a learned potential. It's the lowest structure found in which the adsorbate stays whole, and its reactions, which may lead lower, weren't searched for. In that functional it lies at -3.07 eV from the clean slab and the free adsorbate.", "series": ["Core levels after adsorption of single atoms on bare Cu(111), changing the element", "Core levels after adsorption of I on the metals, nitrides and oxides that meet in selective deposition, changing the surface"], "slab": "The slab was cut from the bulk crystal, with 4 atomic layers. The lowest 2 are held at the bulk's places. Here its cell has 64 Cu and I in all, on 0.88 nm², which makes 1.14 of the added species per nm².", "definition": "A binding energy is the energy that takes one electron out of that atom's core shell, with the other electrons relaxed and the nuclei held, as in the main line of an X-ray photoelectron spectrum (XPS). It counts from the Fermi level. For a shift from a gas, the clean face's work function is added. A shift is this line less the other, so that a positive one is a higher binding energy. Its initial-state part is the change in the depth of the shell's Kohn–Sham level without a hole, and its final-state part is the rest, which is negative where the hole is better screened. Satellites, multiplets and vibrations are left out.", "method": "Plane-wave PAW DFT in VASP 6.6.1, in r²SCAN, RPBE and PBEsol, all on that one structure, with a cutoff of 450 eV, real-space projectors, Gaussian smearing of 0.15 eV, a shifted 4×4 mesh, and the Coulomb kernel cut off across the vacuum. The PAW files are Cu and I. Each energy is the difference of two self-consistent total energies, with and without the hole (ΔSCF). The hole is spherical and has no spin, and the rest of the core is frozen. The runs have no spin. The electron goes to the Fermi level. Our own classical correction, for a charge and its mirror image with the calculated dipole, takes out the repulsion of the hole's periodic images. Charges are Bader's, from critic2, and count the hole's own. They're only a rough guide to a shift, since a hole makes its atom's basin swell, and the border between two atoms of one element moves easily. So a species' gain of Bader electrons overstates what the hole draws from the slab, most of all where its atom is bonded to the surface. A bond here is a distance within about 0.4 Å of the sum of two covalent radii.", "scale": "The calculation gives only differences, so each functional is made to match one measured line of each element, which no shift depends on: I 3d5/2 at 627.56 eV in HI gas (as given by Beach, 1985); Cu 2p3/2 at 932.7 eV from the Fermi level in copper (as given by the X-Ray Data Booklet).", "known_errors": "Our lab check was on faces of metals, clean and with atoms or small molecules. r²SCAN missed 19 measured shifts of the substrate's own top atoms by 0.07 eV on average, or 20% of their mean size (RPBE by 0.06 eV and PBEsol by 0.06 eV), and by 0.1 at most, and had the right sign in 15 of the 15 of 0.2 eV or more. It missed 34 binding energies by 0.20 eV on average, or 0.05% (RPBE by 0.26 eV and PBEsol by 0.27 eV), and by 0.7 at most. In a change of those from one species or surface to another it missed by 0.29 eV, or 23% of the changes' mean size. That met our own marks. It had no case like this one, with such a species on this sort of substrate, so these values' errors may be larger. On the molecules by which we chose the PAW files, r²SCAN's shifts differed on average from those of all-electron PySCF, whose whole core relaxes, by 0.05 eV for I (1%; 3 molecules; 0.32 eV in the final-state part alone) and 0.09 eV for Cu (16%; 3 molecules; 0.10 eV in the final-state part alone). In tests on Al, Cu or Ru, a line moved by 0.02 eV on average and 0.07 at most with the holes twice as far apart, at the same coverage (6 holes, in PBEsol); by 0.01 eV on average and 0.02 at most with a finer k-mesh (6 holes, in PBEsol); by 0.04 eV on average and 0.14 at most with a cutoff of 600 eV and exact projectors (6 holes, in r²SCAN). At the top of a tall species the holes' distance moved one by 0.11 eV. No thicker slab of a metal was tested. No shift of a surface species from a free molecule was checked against measurements, and such a one also has the error of the face's vacuum level. The lines are for this coverage, and include the field of the species in the other cells. In three PBEsol tests outside metals, a quarter of the coverage moved a line by 0.14 to 0.37 eV, or 14 to 27% of the species' change to the vacuum level. A line also depends on its structure: bonds 0.02 Å shorter moved one molecule's Hf 4f by 0.22 eV.", "substrate": {"about": "Its own lines are of a hole in a supercell of 64 atoms of the bulk crystal, at the slab's calculated lattice. The scales' crystals have lattices of their own, so even a pure metal's line can differ a little from the one that sets its scale.", "binding_energy_eV": {"Cu 2p3/2": {"r²SCAN": 932.8, "RPBE": 932.81, "PBEsol": 932.81}}, "clean_face's_work_function_eV": {"r²SCAN": 4.85, "RPBE": 4.61, "PBEsol": 4.92}, "work_function_with_the_species_in_r²SCAN_eV": 4.74}, "lines": [{"line": "I 3d5/2", "atom": "I1", "which_is": "I, bonded to 3 Cu of the surface", "atoms_like_it_with_itself": 1, "bond_lengths_ang": {"surface Cu": [2.65, 2.65, 2.65]}, "height_over_the_clean_face's_outermost_heavy_atom_ang": 2.2, "binding_energy_eV": {"r²SCAN": 619.4, "RPBE": 619.48, "PBEsol": 619.45}, "shifts": [{"from": "free HI's I bonded to H", "eV": {"r²SCAN": -3.31, "RPBE": -3.47, "PBEsol": -3.19}, "initial-state_part_in_r²SCAN_eV": 0.48, "final-state_part_in_r²SCAN_eV": -3.79}], "in_r²SCAN": {"bader_charge_without_and_with_the_hole_e": [-0.3, 0.05], "species'_gain_of_bader_electrons_with_the_hole": 0.65, "correction_for_the_hole's_images_already_included_eV": -0.01}}, {"line": "Cu 2p3/2", "atom": "Cu2", "which_is": "surface Cu bonded to 9 Cu, and to I of the species", "atoms_like_it_with_itself": 3, "bond_lengths_ang": {"Cu": "2.49 to 2.59", "species I": [2.65]}, "height_over_the_clean_face's_outermost_heavy_atom_ang": 0.0, "binding_energy_eV": {"r²SCAN": 932.7, "RPBE": 932.7, "PBEsol": 932.7}, "shifts": [{"from": "the substrate's own line", "eV": {"r²SCAN": -0.11, "RPBE": -0.11, "PBEsol": -0.11}, "initial-state_part_in_r²SCAN_eV": -0.21, "final-state_part_in_r²SCAN_eV": 0.1}], "in_r²SCAN": {"bader_charge_without_and_with_the_hole_e": [0.06, 0.56], "correction_for_the_hole's_images_already_included_eV": 0.0}}], "agreement_of_the_functionals": {"shifts_whose_sign_they_agree_on": 2, "shifts_whose_sign_they_disagree_on": 0, "their_mean_span": "0.14 eV, or 8% of the shifts' mean size"}, "clean_face's_top_atoms'_binding_energies_in_r²SCAN_eV": ["Cu bonded to 9 Cu, 0.0 Å deep: 932.48", "Cu bonded to 12 Cu, 2.0 Å deep: 932.77"], "structure": {"about": "In Å, with z along the outward normal. The atoms with lines are numbered, and the rest of the species and the slab's nearest atoms follow.", "cell_ang": [[10.07, 0.0, 0.0], [-5.035, 8.721, 0.0], [0.0, 0.0, 19.0]], "atoms": ["I1 0.00 0.00 0.00", "Cu2 0.00 1.49 -2.19", "Cu -1.24 2.17 -4.25", "Cu 1.26 2.17 -4.24", "Cu -1.27 3.65 -2.23", "Cu 1.26 3.65 -2.23", "Cu 0.01 0.00 -4.24", "Cu 2.54 1.47 -2.24", "Cu -2.55 1.47 -2.24", "Cu 1.29 -0.74 -2.19", "Cu -1.29 -0.75 -2.19", "Cu 0.01 4.36 -4.26", "Cu -2.50 -0.01 -4.25", "Cu 2.51 -0.01 -4.25"]}, "run_times": ["the ground state of a slab in VASP, in PBEsol and then RPBE and then r²SCAN (65 atoms): 1,949 s on 16 vCPUs (AMD EPYC).", "a core hole of a slab in VASP, in PBEsol and then RPBE and then r²SCAN, 2 runs (65 atoms): 1,848 to 1,931 s each on 16 vCPUs (AMD EPYC, Intel Xeon)."]}